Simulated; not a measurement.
{"series": "The hop of an interstitial W in crystals with a gap, at the charge +1", "what_changes": "the host", "about": "These values are gathered from the members' own records, and the series may have further members that aren't given here. A pair of members is compared in the methods that have both. The methods disagree on it if two put it in opposite orders, each by more than any stated margin, and it's otherwise too close to tell if one is within that margin. Signs are counted likewise. A percentage is null where the mean size is within the margin. Agreement between methods doesn't show that they're right.", "quantities": [{"quantity": "the migration volume, in Å³", "methods_and_checks": ["Plane-wave PAW DFT, from supercells' stresses, with each method on its own lattice. This kind missed its check against measurements. The main methods missed five measured migration volumes, all small, by 93% of their mean size on average. Only one was in a host with a gap, germanium, where r²SCAN has the right sign but over twice the size. No saddle's anisotropy was checked. A migration volume can depend on the supercell's size, mostly in oxides and Ge. In r²SCAN a larger supercell changed 13 of 77 migration volumes by over 10% and 0.5 Å³, with a median of 19% among those. Ten of them were among the 32 in oxides, and two among the five in Ge."], "members": [{"member": "3C-SiC", "note": "The atom that moves most is Si.", "r²SCAN": -2.6, "HSE06": -2.8, "PBEsol": -2.6}, {"member": "silicon", "note": "By the search, a change of spin on the way could lower the barrier.", "r²SCAN": 12.2, "HSE06": 11.5, "PBEsol": 12.3}], "agreement": {"margin": 0.7, "all methods": {"on_each_member's_sign": {"agree": 2, "disagree": 0}, "on_each_pair's_order": {"agree": 1, "disagree": 0}}, "HSE06 against r²SCAN": {"on_each_member's_sign": {"agree": 2, "disagree": 0}, "on_each_pair's_order": {"agree": 1, "disagree": 0}, "mean_difference": -0.45, "mean_absolute_difference_as_percent_of_the_mean_size": 6.1, "mean_absolute_difference_in_changes_between_members_as_percent_of_their_mean_size": 3.4}, "PBEsol against r²SCAN": {"on_each_member's_sign": {"agree": 2, "disagree": 0}, "on_each_pair's_order": {"agree": 1, "disagree": 0}, "mean_difference": 0.05, "mean_absolute_difference_as_percent_of_the_mean_size": 0.7, "mean_absolute_difference_in_changes_between_members_as_percent_of_their_mean_size": 0.7}}}]}